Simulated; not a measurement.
{"formula": "BaSrTi2N4", "space_group": "P4mm", "property": "lattice thermal conductivity", "of": {"temperature_K": 300}, "method": {"name": "the phonons' Boltzmann equation with three-phonon, four-phonon and isotope scattering, and wave-like tunnelling between branches, on forces from r²SCAN", "program": "The DFT code, phono3py 4.13 and FourPhonon 1.3, with our own scripts for the force constants", "known_error": "In our test of r²SCAN near 300 K on 44 crystals that are bonded in three dimensions, it lay typically 13% above single crystals' measured values and 50% above polycrystals', and one in ten was off by a factor of 2."}, "notes": ["Ba and Sr are ordered here on sites with like surroundings, over which a real sample may mix them at random. The conductivity is the ordered model's. Scattering by disorder is left out, so the disordered alloy's may be several times lower, above all where it mixes unlike masses.", "The conductivity is a mean over directions, for the perfect lattice as it is at 0 K, whether or not that survives to this temperature.", "The force constants were fitted to the forces in 140 randomly displaced supercells, with Born charges found by perturbation theory with r²SCAN.", "The strongest bonds set the cubic forces' share, which says little of a loosely held atom.", "The carriers' medians are weighted by the heat that each mode carries, and that of the free path needn't be the product of the other two. These medians follow whichever modes still carry the heat, so more scattering can raise them.", "Branches are counted from the lowest at each wavevector.", "The phonons' mesh has 1,183 wavevectors, and a listed mode's share of the heat is that of all its equivalent wavevectors together. The modes nearest Γ also stand for the longer waves that the mesh misses, so their shares, and those of the lowest frequencies, depend on the mesh.", "Tunnelling between branches is in the conductivity, and is left out of the shares of the heat and of the medians.", "An element's sites are numbered in the order in which the structure lists them.", "Wavevectors q are in the reciprocal axes of the conventional cell.", "The remaining notes are on the crystal's structure and ground state.", "The gap in r²SCAN is typically 20 to 30% too narrow, by our tests."], "values": {"conductivity_W_per_m_K": 7.3, "conductivity_by_axis_W_per_m_K": {"a": 8.5, "b": 8.5, "c": 4.9}, "isotopically_pure_conductivity_W_per_m_K": 7.4, "conductivity_in_100_nm_grains_W_per_m_K": 5.1, "conductivity_by_axis_within_one_100_nm_grain_W_per_m_K": {"a": 6.2, "b": 6.2, "c": 3.1}, "frequency_below_which_heat_is_carried_in_100_nm_grains_cm-1": {"50%": 103, "90%": 490}, "percent_of_heat_by_the_lowest_three_branches_in_100_nm_grains": 46, "lattice_thermal_diffusivity_mm2_per_s": 3.4, "isochoric_heat_capacity_MJ_per_m3_K": 2.13, "heat_carriers": {"median_free_path_nm": 22, "median_speed_km_per_s": 2.9, "median_lifetime_ps": 8.3, "percent_of_heat_capacity_that_carries_half_the_heat": 2.1}, "frequency_below_which_heat_is_carried_cm-1": {"50%": 72, "90%": 449}, "percent_of_heat_by_frequency_cm-1": {"0 to 100": 63, "100 to 200": 13, "200 to 300": 4, "300 to 400": 7, "400 to 500": 6, "500 to 600": 5, "over 600": 2}, "percent_of_heat_by_branch": {"1": 28, "2": 17, "3": 16, "4": 3, "5": 5, "6": 2, "7 to 24": 29}, "modes_that_carry_the_most_heat": [{"branch": 1, "at": "q = (1/13, 0, 0)", "equivalent_wavevectors": 4, "frequency_cm-1": 20, "speed_km_per_s": 3.1, "lifetime_ps": 160, "percent_of_heat": 4.9}, {"branch": 3, "at": "q = (1/13, 0, 0)", "equivalent_wavevectors": 4, "frequency_cm-1": 39, "speed_km_per_s": 5.7, "lifetime_ps": 38, "percent_of_heat": 3.7}, {"branch": 3, "at": "q = (1/13, 0, 1/7)", "equivalent_wavevectors": 8, "frequency_cm-1": 49, "speed_km_per_s": 5.4, "lifetime_ps": 21, "percent_of_heat": 3.0}, {"branch": 1, "at": "q = (1/13, 1/13, 1/7)", "equivalent_wavevectors": 8, "frequency_cm-1": 26, "speed_km_per_s": 2.6, "lifetime_ps": 67, "percent_of_heat": 2.1}, {"branch": 2, "at": "q = (1/13, 0, 1/7)", "equivalent_wavevectors": 8, "frequency_cm-1": 36, "speed_km_per_s": 4.0, "lifetime_ps": 24, "percent_of_heat": 2.0}, {"branch": 2, "at": "q = (1/13, 0, 0)", "equivalent_wavevectors": 4, "frequency_cm-1": 31, "speed_km_per_s": 4.4, "lifetime_ps": 32, "percent_of_heat": 1.9}, {"branch": 2, "at": "q = (0, 0, 1/7)", "equivalent_wavevectors": 2, "frequency_cm-1": 17, "speed_km_per_s": 2.9, "lifetime_ps": 160, "percent_of_heat": 1.9}, {"branch": 1, "at": "q = (0, 0, 1/7)", "equivalent_wavevectors": 2, "frequency_cm-1": 17, "speed_km_per_s": 2.9, "lifetime_ps": 160, "percent_of_heat": 1.9}], "heat_capacity_weighted_anharmonic_linewidth_percent_of_frequency": 1.8, "cubic_forces_at_classical_thermal_displacements_percent_of_harmonic": 14, "four_phonon_percent_of_heat_carrying_phonons_scattering": 7, "tunnelling_percent_of_conductivity": 3}, "structure": {"cell": {"a": 3.935, "c": 7.887}, "sites": [["Ba", "1a", 0, 0, 0], ["Sr", "1b", 0.5, 0.5, 0.3329], ["Ti", "1a", 0, 0, 0.5777], ["Ti", "1b", 0.5, 0.5, 0.743], ["N", "1a", 0, 0, 0.3464], ["N", "1b", 0.5, 0.5, 0.973], ["N", "2c", 0.5, 0, 0.6579]], "relaxed_in": "r²SCAN", "starting_structure": "a calculated one from the Open Quantum Materials Database"}, "ground_state": {"method": "r²SCAN", "program": "dft", "energy_above_hull_meV_per_atom": 14, "magnetic_order": "none"}, "notes_on_the_results": {"notes": ["The conductivity would be 8% higher without four-phonon scattering, and 2% lower in the relaxation-time approximation.", "Our own correction for the longest sound waves, which phono3py's mesh samples poorly, gives 11% of the conductivity.", "The grains' walls are taken to scatter every phonon. The conductivity in grains includes 0.23 W/(m K) of tunnelling, which was calculated again with the walls' scattering added to the modes' widths. The values by axis within one grain include tunnelling.", "Tunnelling isn't calculated again for the mean values without four-phonon scattering and with one isotope of each element, but is held at 0.22 W/(m K).", "By the fitted force constants, the lowest optical mode at Γ is 95 cm⁻¹, moving the atoms mostly perpendicular to c, with 52% of its kinetic energy on Sr and 43% on Ba; and the lowest mode of the waves that double the cell, at Z, is 53 cm⁻¹, moving the atoms mostly perpendicular to c, with 63% of its kinetic energy on Ba, 23% on Ti (15% on Ti2) and 14% on N. A mode can be low because its atoms are heavy, so these shares needn't show which atom is held most loosely.", "A separate calculation of its harmonic spectrum, by frozen waves, found no imaginary mode at its own wavevectors."]}, "run_times": {"this_property": ["Drawing of randomly displaced supercells: 2 s on 4 vCPUs (AMD EPYC).", "r²SCAN single point, 128 runs: from 9 s (24 atoms, 12 k-points) to 30 s (40 atoms, 10 k-points) on 4 vCPUs (AMD EPYC), summing to 39 min.", "r²SCAN single point, 16 runs: from 8 s (24 atoms, 36 k-points) to 18 s (40 atoms, 3×3×3 k-mesh) on 16 vCPUs (AMD EPYC), summing to 2.9 min.", "r²SCAN DFPT permittivity and Born charges with their ground state (8 atoms, 192 k-points, further k-points of its own for the field's response): 20 s on 16 vCPUs (AMD EPYC).", "phono3py and FourPhonon, phonon Boltzmann transport with three-phonon scattering and randomly sampled four-phonon processes, after a fit of force constants to given forces (8 atoms, 1,183 three-phonon q-points): 1.9 min on 16 vCPUs (AMD EPYC).", "Together these used 4.0 vCPU-hours."]}}